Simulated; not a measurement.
{"formula": "C9H6BrNO", "space_group": "P2_1/c", "property": "refractive index and optical absorption", "method": {"name": "r²SCAN+rVV10 by independent particles, moved to HSE06's gap, without excitons, local fields, phonons or spin–orbit coupling", "program": "dft", "known_error": "In our tests on three crystals of molecules or rare-gas atoms the refractive index was 6 to 9% too high, partly because their relaxed cells are denser than the measured ones."}, "notes": ["Local fields, which are strong in a molecule or a molecular ion, would lower the index most along its bonds, and can halve the birefringence, though they hardly changed a carbonate's.", "The onsets rest on HSE06's gap, which is too narrow in such crystals, and leave out excitons, which lower a real edge and so take back much of that error, or reverse it. In our two tests, that gap lay 0.3 and 0.4 eV above the measured edge of absorption.", "Coordinates of k are in the reciprocal axes of the conventional cell.", "The remaining notes are on the crystal's structure and ground state.", "In a crystal of molecules, the gap in r²SCAN+rVV10 was typically 35 to 45% narrower than by G₀W₀ in our tests."], "structure": {"cell": {"a": 10.287, "b": 13.04, "c": 5.845, "beta": 95.95}, "sites": [["C", "4e", 0.0372, 0.1196, 0.4104], ["C", "4e", 0.0732, 0.1505, 0.6374], ["C", "4e", 0.099, 0.6229, 0.1817], ["C", "4e", 0.134, 0.0875, 0.2753], ["C", "4e", 0.2036, 0.1519, 0.7253], ["C", "4e", 0.2124, 0.641, 0.0855], ["C", "4e", 0.2647, 0.0882, 0.362], ["C", "4e", 0.2982, 0.1213, 0.5862], ["C", "4e", 0.3101, 0.6332, 0.2723], ["H", "4e", -0.0007, 0.1742, 0.7457], ["H", "4e", 0.107, 0.0605, 0.102], ["H", "4e", 0.2316, 0.1778, 0.8994], ["H", "4e", 0.2251, 0.6549, 0.9073], ["H", "4e", 0.3386, 0.0615, 0.2568], ["H", "4e", 0.4145, 0.6418, 0.2722], ["O", "4e", 0.1269, 0.6066, 0.4102], ["N", "4e", 0.2623, 0.6127, 0.4666], ["Br", "4e", 0.4758, 0.1234, 0.7111]], "relaxed_in": "r²SCAN+rVV10", "starting_structure": "a measured one from the Crystallography Open Database"}, "values": {"refractive_index_at_long_wavelengths": 1.88, "electronic_permittivity": 3.54, "refractive_index_at_589_nm": 1.96, "refractive_index_at_589_nm_by_polarisation": {"along b": 1.59, "at 16° from c": 1.89, "at 22° from a": 2.33}, "birefringence_at_long_wavelengths": 0.613, "birefringence_at_589_nm": 0.741, "abbe_number": 14, "onset_of_direct_absorption_at_1_per_μm_eV": 3.95, "onset_above_band_gap_eV": 0.0, "onset_of_direct_absorption_at_10_per_μm_eV": 3.95, "direct_absorption_at_589_nm_per_μm": 0, "efficiency_of_an_ideal_solar_cell_0.5_μm_thick_by_direct_absorption_percent": 0.0}, "ground_state": {"method": "r²SCAN+rVV10", "program": "dft", "energy_above_hull_meV_per_atom": 389, "magnetic_order": "none"}, "notes_on_the_results": {"notes": ["Every transition is moved up by 0.70 eV, which makes the least direct gap 3.95 eV, as in HSE06. That is also its band gap.", "The transition across r²SCAN+rVV10's least direct gap, at the zone-boundary point k = (0.5, 0, 0), is weak: its Kane energy 2|p|²/m is 0.96 eV, as a mean over polarisations. Several states lie at each end, and the Kane energy is summed over those at one end. The first transition at that point whose mean Kane energy is 1 eV or more lies 0.26 eV higher. But absorption is strong just above that gap, so the transition across the least direct gap doesn't describe the edge.", "The polarisations' onsets lie close together: their spread, from where one reaches 1 per μm to where all do, is 0.07 eV.", "Up to 11 eV, the mean ε₂, smoothed by 0.1 eV, has 6 peaks, of which the lowest in energy and the most prominent are 8.2 at 4.2 eV, 2.4 at 5.1 eV, 3.0 at 6.1 eV and 2.9 at 9.2 eV.", "The remaining notes are on the crystal's structure and ground state.", "Its volume ends 10% smaller and its cell's b ends 7% shorter than in the measured structure from which it began. The calculation leaves out thermal and zero-point expansion."]}, "run_times": {"this_property": ["HSE06 single point with band energies (72 atoms, 8 k-points, bands at 5 k-points): 65 s on 32 vCPUs (Intel Xeon).", "r²SCAN+rVV10 single point with independent-particle optics (72 atoms, 36 k-points, 18-point k-mesh for the optics, 302 bands, k·p interpolation between the k-points): 86 s on 16 vCPUs (Intel Xeon).", "r²SCAN+rVV10 single point with independent-particle optics (72 atoms, 36 k-points, 1 k-point for the optics, 103 empty bands): 45 s on 16 vCPUs (Intel Xeon).", "Together these used 70 vCPU-minutes."]}}